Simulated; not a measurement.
{"formula": "Fr2NpO2Br4", "space_group": "P2_1/c", "property": "relaxed structure and formation energy", "method": {"name": "r²SCAN+U (U = 1 eV on Np)", "program": "dft", "known_error": "On 18 oxides and halides of Np and Pu in our tests, each left out of the fit of its elements' energies, it missed measured formation enthalpies by 0.04 eV per atom on average, but, partly against estimated enthalpies, it put some halides 0.05 to 0.27 too low."}, "notes": ["DFT took every step of the relaxation. No distortion of lower symmetry was looked for, except any that an order of spins or orbitals brings, so the crystal may be unstable against one.", "The values with spin–orbit coupling rest on a further run, with no atom moved and the spins started along c. All the others leave it out.", "The hull is built from a list of measured and predicted phases of these elements, in the same method. Most of those were relaxed by a learned potential and then loosely by DFT, which in a few left the potential's cell as it was.", "The energies of the metals with a U, and of O₂, F₂ and Cl₂, each have a shift that is fitted to measured formation enthalpies.", "In our tests on halides, partly against estimated enthalpies, the method favoured trivalent Np too much, by up to 0.25 eV per atom, which bears on the energy above the hull.", "A label such as Br1 counts that element's sites, in the structure's order.", "Our list of phases has no other structure of this formula, so none was compared.", "Nearly all the compounds of Fr from which the hull is built are copies of like elements' compounds, so a missing competing phase is likelier than usual.", "The moments on neptunium are the spins alone, without the orbital moment, which opposes the spin and is usually as large or larger. The real moments on neptunium, and their order, may be quite different, or they may vanish.", "Francium and neptunium have no stable isotopes, so this crystal is radioactive.", "The formation energy isn't corrected for spin–orbit coupling.", "In our tests on NpO₂ and PuO₂, the gap in r²SCAN+U was 0.9 to 1.4 eV too narrow (against the measured gaps in McCleskey et al., J. Appl. Phys. 113, 013515, 2013).", "With spin–orbit coupling a gap in r²SCAN+U is usually too narrow, so it needn't be nearer the real one than the gap without.", "r²SCAN+U can choose the wrong magnetic order, or give one to a crystal that really has none."], "caution": "Some of these results are doubtful; see the notes after them.", "values": {"formation_energy_eV_per_atom": -2.113, "energy_above_hull_meV_per_atom": 17, "band_gap_eV": 1.75, "gap_is_direct": false, "least_direct_gap_eV": 1.77, "density_g_per_cm3": 5.33, "volume_Å3_per_atom": 35.81, "magnetic_order": "antiferromagnetic", "kind_of_order_is_decided_in_this_method": false, "net_moment_μB_per_formula_unit": 0.0, "band_gap_with_spin_orbit_eV": 1.51, "dimensions_of_bonding": 3, "is_polar": false, "nearest_neighbours_Å": {"Np–O": 1.76, "Np–Br": 2.82, "Fr–O": 3.36}, "neighbours": {"Fr": "2 O at 3.36 and 3.45 Å and 8 Br at 3.71 to 4.08 Å", "Np": "2 O at 1.76 Å (180° apart) and 4 Br at 2.82 Å [NpO₂Br₄ octahedron, uneven bonds]", "O": "1 Np at 1.76 Å and 2 Fr at 3.36 and 3.45 Å", "Br1": "1 Np at 2.82 Å and 4 Fr at 3.71 to 3.79 Å", "Br2": "1 Np at 2.82 Å and 4 Fr at 3.83 to 4.08 Å"}, "lowest_mixture_of_other_formulas": [{"formula": "FrBr3", "space_group": "Pnma", "share_of_atoms": 0.444, "formation_energy_eV_per_atom": -1.069, "structure_is_by_analogy": true}, {"formula": "NpO2", "space_group": "Fm-3m", "share_of_atoms": 0.333, "formation_energy_eV_per_atom": -3.662, "structure_is_from": "the Materials Project"}, {"formula": "FrBr", "space_group": "Pm-3m", "share_of_atoms": 0.222, "formation_energy_eV_per_atom": -1.956, "structure_is_by_analogy": true}], "energy_above_that_mixture_meV_per_atom": 17}, "structure": {"cell": {"a": 6.602, "b": 9.966, "c": 10.144, "beta": 105.02}, "sites": [["Fr", "4e", 0.3197, 0.117, 0.6623], ["Np", "2a", 0, 0, 0], ["O", "4e", 0.2002, 0.0979, 0.964], ["Br", "4e", 0.1596, 0.0565, 0.2806], ["Br", "4e", 0.2532, 0.7312, 0.5247]], "relaxed_in": "r²SCAN+U (U = 1 eV on Np)", "before_relaxation": {"source": "a guess, made by putting other elements into another crystal's structure, with its cell estimated from like compounds, by learned potentials and a fit to DFT's volumes", "space_group": "P2_1/c", "cell": {"a": 6.625, "b": 10.025, "c": 10.078, "beta": 105.15}, "sites": [["Fr", "4e", 0.3162, 0.1221, 0.6637], ["Np", "2a", 0, 0, 0], ["O", "4e", 0.1997, 0.1022, 0.9597], ["Br", "4e", 0.1688, 0.054, 0.2858], ["Br", "4e", 0.2576, 0.7303, 0.5205]]}}, "notes_on_the_results": {"notes": ["The lowest orders that were compared lie within 1 meV per magnetic atom of each other, so in this method the crystal would order only below about 10 K, if at all, unless other pairs of spins couple more strongly.", "The formation energy is relative to bcc Fr (a calculated form, as the solid has never been made), Np's fitted energy, O₂'s fitted energy and solid Br₂.", "The relaxed crystal is itself among the listed phases, one built by analogy with a form of Cs₂UO₂Br₄.", "The magnetic order is undecided, since the lowest states are too close to rank with confidence.", "The gap depends on the order: in r²SCAN+U and on the same k-points, another state, with a net moment of 1.0 μB per formula unit, has a gap that is 0.05 eV narrower.", "Occupations of the f shells' natural orbitals, out of 1 for each spin, with U = 1 eV on Np: Np, majority 1.00, 0.64, 0.31, 0.30, 0.14, 0.13, 0.05 and minority 0.60, 0.26, 0.25, 0.09 × 2, 0.05, 0.00. These 5f orbitals are found without spin–orbit coupling, which would mix them, so the real states are combinations of them.", "The electrons with a U may settle in several states, and this is the lowest that a search found in this cell.", "The band gap is indirect, from the zone-boundary point k = (0.5, 0, 0) to the zone-boundary point k = (0, 0.5, 0.5). The least direct gap lies at the zone-boundary point k = (0.5, 0, 0). Here k is in the reciprocal axes of the conventional cell."]}, "run_times": {"relaxation_and_ground_state": ["r²SCAN+U single point, 10 runs (18 atoms): from 77 s (12 k-points, light settings) to 4.1 min (20 k-points, spin-polarised) on 4 vCPUs (Intel Xeon), summing to 17 min.", "r²SCAN+U single point, 5 runs (spin-polarised): from 32 s (36 atoms, 6 k-points, light settings) to 2.3 min (18 atoms, 20 k-points) on 16 vCPUs (Intel Xeon), summing to 5.0 min.", "r²SCAN+U search for the lowest filling of the orbitals, 2 runs (18 atoms, 4 k-points, spin-polarised, light settings): 68 to 71 s each on 4 vCPUs (Intel Xeon).", "r²SCAN+U relaxation, 3 runs (18 atoms, spin-polarised): from 3.0 min (60 k-points, 2 steps) to 10 min (20 k-points, 10 steps) on 16 vCPUs (Intel Xeon), summing to 17 min.", "r²SCAN+U single point with band energies, 3 runs (18 atoms, spin-polarised): from 40 s (12 k-points, bands at 15 k-points) to 2.9 min (60 k-points, bands at 52 k-points) on 16 vCPUs (Intel Xeon), summing to 5.6 min.", "r²SCAN+U+SOC single point with band energies (18 atoms, 12 k-points, bands at 15 k-points): 5.8 min on 16 vCPUs (Intel Xeon).", "r²SCAN+U+SOC single point with band energies (18 atoms, 12 k-points, with a search for the band edges over many further k-points): 18 min on 32 vCPUs (Intel Xeon).", "Together these used 20 vCPU-hours."]}}